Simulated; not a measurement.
{"formula": "PrNi2Sn2", "space_group": "I4/mmm", "property": "Mössbauer parameters", "of": {"nucleus": "119Sn"}, "method": {"name": "r²SCAN", "program": "our DFT code", "known_error": "In our tests its isomer shifts missed 27 measured ones by 0.12 mm/s on average, and its splittings were typically a quarter off, and too large for tin(II)."}, "notes": ["The parameters are for atoms at rest. Velocities are for the γ ray of 23.87 keV. The splitting has the sign of eQVzz, for the excited level's tabulated quadrupole moment Q of −132 mb (Stone, IAEA, INDC(NDS)-0833, 2021).", "The isomer shift is against CaSnO₃ or SnO₂, from the density at the nucleus by a straight line that is fitted to the measured shifts of 27 sites. How well it ranks similar crystals hasn't been tested. Any hyperfine field from the 4f moments of Pr is left out.", "Spin–orbit coupling is left out, which can move the gradients at and beside Sn. In our tests it moved some heavy elements' by next to nothing, and Bi's in Bi₂Se₃ by over half.", "The remaining notes are on the crystal's structure and ground state.", "A real form can lie above another if it is made at high pressure or temperature. DFT can also misrank two forms, as r²SCAN puts rutile above anatase, and hcp Co above bcc.", "Pr is calculated as trivalent, with its 4f electrons held in the core, so their moment and levels are left out. Its PAW file is pslibrary's, regenerated with an added f projector that was set by agreement with VASP.", "The ground state's values with spin–orbit coupling are our DFT code's without it, plus the changes that VASP finds in r²SCAN, since our DFT code can't add it with our PAW files that hold 4f electrons in the core."], "caution": "The crystal's structure or ground state is in some doubt; see the notes after the results.", "structure": {"cell": {"a": 4.427, "c": 10.414}, "sites": [["Pr", "2a", 0, 0, 0], ["Ni", "4d", 0, 0.5, 0.25], ["Sn", "4e", 0, 0, 0.3616]], "relaxed_in": "r²SCAN", "starting_structure": "a calculated one from the Materials Project"}, "values": {"sites": {"Sn": {"isomer_shift_mm_per_s": 1.71, "quadrupole_splitting_mm_per_s": -1.11, "Vzz_1e21_V_per_m2": 13.3, "asymmetry": 0, "Vzz_axis": "along c"}}}, "ground_state": {"method": "r²SCAN", "program": "our DFT code", "energy_above_hull_meV_per_atom": 45, "magnetic_order_without_4f_moments": "none"}, "notes_on_the_results": {"notes": ["By Löwdin's projections, Sn's valence shell holds 1.41 s and 3.11 p electrons, of which the p orbital along the axis of Vzz holds 0.92 electrons, and the two across it 1.09 each on average. These counts move charge from anions to cations, so they compare only between sites with like neighbours, and to about 0.03 electron. In our tests an imbalance of under 0.2 electron followed the gradient poorly. In a few test crystals an s electron was worth about +3.6 mm/s of shift, and a p electron −0.4.", "The remaining notes are on the crystal's structure and ground state.", "The crystal lies 45 meV per atom above another structure of this formula, one built by analogy with a form of NdNi₂Sn₂, in space group P4/nmm."]}, "run_times": {"this_property": ["Our DFT code, r²SCAN single point with electric field gradients, 2 runs (5 atoms): 20 s (1,944 k-points) and 37 s (4,000 k-points) on 4 vCPUs (AMD EPYC).", "Our DFT code, r²SCAN single point (5 atoms, 864 k-points): 16 s on 4 vCPUs (AMD EPYC).", "Together these used 4.9 vCPU-minutes."]}}